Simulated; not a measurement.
{"formula": "CaC2", "space_group": "C2/m", "property": "electric field gradients and quadrupole couplings", "method": {"name": "r²SCAN", "program": "dft", "known_error": "In our tests on 74 crystals, 83 quadrupole couplings of various elements lay typically 10% from the measured ones, and within 25% four times in five, though small ones can be far off."}, "notes": ["The gradients are for atoms at rest. Vzz is the tensor's principal value of largest size. A coupling is the size of eQVzz/h, for the isotope's tabulated quadrupole moment Q (Stone, IAEA, INDC(NDS)-0833, 2021).", "The remaining notes are on the crystal's structure and ground state.", "The gap in r²SCAN is typically 20 to 30% too narrow, by our tests."], "values": {"sites": {"Ca": {"Vzz_1e21_V_per_m2": -3.82, "asymmetry": 0.01, "Vzz_axis": "towards a neighbouring C", "isotope": "43Ca", "quadrupole_coupling_size_MHz": 3.77, "highest_NQR_line_MHz": 0.808}, "C": {"Vzz_1e21_V_per_m2": -7.13, "asymmetry": 0.0}}}, "structure": {"cell": {"a": 5.489, "b": 5.461, "c": 4.063, "beta": 128.28}, "sites": [["Ca", "2a", 0, 0, 0], ["C", "4i", 0.3946, 0, 0.8058]], "relaxed_in": "r²SCAN", "starting_structure": "a calculated one from the Materials Project"}, "ground_state": {"method": "r²SCAN", "program": "dft", "energy_above_hull_meV_per_atom": 94, "magnetic_order": "none"}, "notes_on_the_results": {"notes": ["The remaining notes are on the crystal's structure and ground state.", "The crystal's relaxation began in space group P-1 with 6 atoms in the primitive cell, and ended within 0.03 Å of the higher symmetry of space group C2/m."]}, "run_times": {"this_property": ["r²SCAN single point with electric field gradients (3 atoms, 810 k-points): 4 s on 4 vCPUs (AMD EPYC)."]}}